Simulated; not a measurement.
{"reaction": "AuCl(C2H4) → AuCl + C2H4", "what": "Loss of C2H4 from chloro(ethylene)gold as a neutral molecule, in the gas", "ligands": {"C2H4": "ethylene"}, "about": "Each species is calculated as one uncharged molecule in vacuum, in its lowest form found, whatever its form in a real solid, liquid or vapour. Molecules are chosen to fill series, and some have never been made.", "series": ["Loss of C2H4 from MCl(C2H4) as a neutral molecule, in the gas", "Loss of L from AuClL as a neutral molecule, in the gas"], "method": {"program": "The DFT code, in Gaussian basis sets, with all electrons and scalar relativity (X2C).", "structures": "Shapes, conformers and spins were searched with the learned potential OrbMol-v2. The lowest few of each spin were then relaxed in PBE0-D3(BJ), which also gave the harmonic vibrations. That used x2c-TZVPPall on C and H, and the energies' basis on other atoms.", "energies": "Single points on those structures, each with a search for lower electronic states, in x2c-TZVPPall (quadruple zeta from K on) with added diffuse functions, and with no counterpoise correction. Open shells are unrestricted, and so is a singlet where that lowers it. Each species has the spin that is lowest in ωB97M-V, which is the main method. ωB97M(2) is a double hybrid. Its second-order term can fail badly for a partly filled d shell, above all in the first row.", "CCSD(T)": "On restricted Hartree–Fock orbitals, in x2c-TZVPPall, plus MP2's change on going to x2c-QZVPPall with added diffuse functions. Hf to Hg instead have cc-pwCVTZ-PP and cc-pwCVQZ-PP, with core potentials. The valence is correlated, with any shells just under it, and the rest is frozen. It isn't extrapolated to a complete basis.", "thermal_terms": "An ideal gas at 1 bar, of rigid rotors with PBE0-D3(BJ)'s unscaled harmonic vibrations. The entropy of modes under about 100 cm⁻¹ is damped by Grimme's formula. Only one conformer counts, so entropies and free energies of floppy molecules are rough. All the methods share these terms, and the spin–orbit shift.", "charges_and_bond_orders": "Intrinsic charges and spin populations come from the DFT code's own form of intrinsic atomic orbitals, and bond orders are Wiberg–Mayer indices in similar orbitals.", "spin_orbit_coupling": "Its shift is that of self-consistent two-component PBE0, in a triple-zeta basis with spin–orbit core potentials on heavy atoms. A light degenerate radical has its first-order lowering instead, and a free F, Cl or Br atom has its hydride's shift plus that lowering (an atom's from the DFT code's built-in PBE atom)."}, "check_against_measurements": "On 25 measured binding enthalpies of neutral ligands (mostly CO on transition metals, and amines and ethers on group 13), ωB97M-V is off by a mean of 13 kJ/mol (12%), and misses the marks that were set beforehand. Its changes between like molecules are 52% off, and 23 of the 27 clear ones have the right sign. The other methods' mean errors are PBE0-D3(BJ) 14% (a miss), r²SCAN-D4 17% (a miss), ωB97M(2) 27% (a miss), CCSD(T) 9.9% on 18. CCSD(T)'s leaves out 2 cases with a free Cu atom or opposed spins, withheld by a rule made after this check showed that such values can be far off.", "check_of_the_search": "Of 139 random reactions that were searched again, with 2.5 times the effort and other random starts, 0 of 263 species and 2 of 32 saddles came out over 4 kJ/mol lower. The largest fall in a barrier was 41 kJ/mol (13%). The reaction enthalpies moved by a mean of 0.1 kJ/mol (0.04%). That leaves out 1 whose repeat hadn't ended.", "products_less_reactants": {"enthalpy_at_298_K_kJ_per_mol": {"ωB97M-V": 187.1, "PBE0-D3(BJ)": 204.2, "r²SCAN-D4": 219.9, "ωB97M(2)": 202.6, "CCSD(T)": 196.4}, "agreement": "The 5 values agree on its sign. They span 33 kJ/mol, or 18% of ωB97M-V's.", "its_parts_kJ_per_mol": {"ωB97M-V electronic energy": 189.2, "spin–orbit shift": 3.8, "PBE0-D3(BJ) zero-point energy": -8.9, "heating to 298 K": 3.0}, "PBE0-D3(BJ)_entropy_at_298_K_J_per_mol_K": 148, "ωB97M-V_Gibbs_energy_at_1_bar_kJ_per_mol": {"298 K": 143, "500 K": 112, "700 K": 83}, "D3(BJ)_dispersion's_part_of_PBE0's_value_kJ_per_mol": 7.3}, "the_broken_bond_in_PBE0-D3(BJ)": {"ligand": "C2H4", "binds": "by 2 of its 2 possible donor atoms", "distances_Å": {"Au–C": [2.14, 2.14]}, "sum_of_those_bonds'_orders": 0.83, "ligand's_intrinsic_charge_e": -0.02, "ligand's_Bader_charge_e": 0.16, "electronic_energy_to_part_the_unrelaxed_fragments_kJ_per_mol": 230, "their_relaxation_afterwards_kJ_per_mol": {"the rest": 0, "the ligand": -22}}, "ceilings_on_the_rate": {"method": "A rough ceiling, as no path was searched: the equilibrium constant, times the rate at which the two products would rejoin if every collision of hard spheres 5 Å across did so, and at most kT/h. A barrier to rejoining, a change of spin or the need to line up makes the real rate lower, perhaps by powers of ten. It's the forward rate alone, in the high-pressure limit, so a small molecule at a reactor's pressure can be far slower, and a surface far faster. The rates aren't checked against measurements, and an error of 10 kJ/mol changes one 8-fold at 300 °C. The methods share their entropies, whose error can be tenfold too, and isn't in the spread.", "200 °C": {"log10_of_the_rate_per_s": {"ωB97M-V": -3.0, "PBE0-D3(BJ)": -4.9, "r²SCAN-D4": -6.6, "ωB97M(2)": -4.7, "CCSD(T)": -4.0}, "spread_across_methods_in_powers_of_ten": 3.6, "in_ωB97M-V": {"set_by": "the products' parting", "ΔH_kJ_per_mol": 186, "log10_of_the_prefactor_of_exp(−ΔH/RT)_per_s": 17.6}}, "300 °C": {"log10_of_the_rate_per_s": {"ωB97M-V": 0.6, "PBE0-D3(BJ)": -1.0, "r²SCAN-D4": -2.4, "ωB97M(2)": -0.8, "CCSD(T)": -0.3}, "spread_across_methods_in_powers_of_ten": 3.0, "in_ωB97M-V": {"set_by": "the products' parting", "ΔH_kJ_per_mol": 185, "log10_of_the_prefactor_of_exp(−ΔH/RT)_per_s": 17.5}}, "400 °C": {"log10_of_the_rate_per_s": {"ωB97M-V": 3.1, "PBE0-D3(BJ)": 1.8, "r²SCAN-D4": 0.5, "ωB97M(2)": 1.9, "CCSD(T)": 2.4}, "spread_across_methods_in_powers_of_ten": 2.5, "in_ωB97M-V": {"set_by": "the products' parting", "ΔH_kJ_per_mol": 184, "log10_of_the_prefactor_of_exp(−ΔH/RT)_per_s": 17.4}}}, "species": [{"species": "AuCl(C2H4)", "name": "chloro(ethylene)gold", "formula": "C2H4AuCl", "spin": "singlet", "starts_relaxed": {"by the learned potential": 40, "by DFT, until clearly higher": 3}, "in_PBE0-D3(BJ)": {"bonds_to_the_centre": [{"ligand": "Cl", "count": 1, "distances_Å": {"Au–Cl": 2.237}, "bond_order": 0.58, "relaxed_force_constant_N_per_m": 247, "ligand's_intrinsic_charge_e": -0.57}, {"ligand": "C2H4", "count": 1, "binds": "by 2 of its 2 possible donor atoms", "distances_Å": {"Au–C": [2.14, 2.14]}, "sum_of_those_bonds'_orders": 0.83, "ligand's_intrinsic_charge_e": -0.02}], "angles_degrees": {"C2H4–Au–Cl": [180]}, "centre's_charge_e": {"intrinsic": 0.59, "Bader": 0.34}, "dipole_moment_D": 5.71, "highest_filled_level_eV": -7.57, "orbital_gap_eV": 5.75, "zero_point_energy_kJ_per_mol": 145.3, "entropy_at_298_K_J_per_mol_K": 323, "strongest_harmonic_infrared_bands_[cm⁻¹,km/mol]": [[365, 47], [453, 2], [1019, 15], [1295, 9], [1466, 9]], "atoms_Å": "Au 0.000 0.000 0.000; Cl 0.192 -2.220 0.193; C 0.138 1.985 -0.789; C -0.489 2.036 0.442; H -0.439 2.002 -1.706; H 1.192 2.217 -0.885; H 0.062 2.308 1.335; H -1.569 2.094 0.513"}}, {"species": "AuCl", "name": "gold monochloride", "formula": "AuCl", "spin": "singlet", "spins_tried": ["singlet", "triplet"], "starts_relaxed": {"by the learned potential": 14, "by DFT, until clearly higher": 2}, "in_PBE0-D3(BJ)": {"bonds_to_the_centre": [{"ligand": "Cl", "count": 1, "distances_Å": {"Au–Cl": 2.212}, "bond_order": 0.87, "relaxed_force_constant_N_per_m": 243, "ligand's_intrinsic_charge_e": -0.42}], "centre's_charge_e": {"intrinsic": 0.42, "Bader": 0.36}, "dipole_moment_D": 3.75, "highest_filled_level_eV": -8.01, "orbital_gap_eV": 4.24, "zero_point_energy_kJ_per_mol": 2.2, "entropy_at_298_K_J_per_mol_K": 252, "strongest_harmonic_infrared_bands_[cm⁻¹,km/mol]": [[371, 10]], "atoms_Å": "Au 0.000 0.000 0.000; Cl 0.393 0.899 1.983"}}, {"species": "C2H4", "name": "ethylene", "formula": "C2H4", "smiles": "C=C", "spin": "singlet"}], "run_times": ["search over shapes, conformers and spins, with the learned potential OrbMol-v2, 3 runs (2 to 8 atoms): 10 to 34 s each on 4 vCPUs (AMD EPYC).", "PBE0-D3(BJ) relaxations and vibrations, in the DFT code, 3 runs (2 to 8 atoms): 10 to 448 s each on 4 vCPUs (AMD EPYC).", "single points in four functionals, with PBE0's charges and bond orders, in the DFT code, 3 runs (2 to 8 atoms): 17 to 128 s each on 4 vCPUs (AMD EPYC).", "PBE0 single points without and with spin–orbit coupling, in the DFT code, 3 runs (2 to 8 atoms): 3 to 13 s each on 4 vCPUs (AMD EPYC).", "CCSD(T) in a triple-zeta basis, and MP2 in a quadruple-zeta one, in the DFT code (8 atoms): 42 s on 16 vCPUs (AMD EPYC).", "CCSD(T) in a triple-zeta basis, and MP2 in a quadruple-zeta one, in the DFT code (2 atoms): 7 s on 8 vCPUs (AMD EPYC).", "CCSD(T) in a triple-zeta basis, and MP2 in a quadruple-zeta one, in the DFT code (6 atoms): 5 s on 4 vCPUs (AMD EPYC).", "PBE0-D3(BJ) single points of the two unrelaxed fragments, in the DFT code (2 atoms): 17 s on 4 vCPUs (AMD EPYC)."]}